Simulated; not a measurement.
{"material": "amorphous Pr₀.₇Be₀.₃O₁.₃₅ on InGaAs₂", "family": "amorphous insulators on silicon, germanium and other cubic channels", "design": {"channel": "InGaAs2", "host": "Pr", "guest": "Be", "share": 0.3, "nitrogen": 0}, "what": "one periodic stack of amorphous Pr₀.₇Be₀.₃O₁.₃₅ and InGaAs₂(001), with two interfaces", "formula": "Be18Ga24In24Pr42As40O93", "method": "A stack is periodic, with two abrupt interfaces on InGaAs₂(001), and has no native oxide, interlayer, hydrogen or fixed charge. Both of the channel's faces end in Ga and In. The insulator has just enough extra anions to take the electrons of the faces' cut bonds. The channel is an unstrained, ordered cell of eight atoms, and not a random alloy. The insulator was melted and quenched between the faces by the learned potential PET-MAD, with every mass set to 25 u, under restraints that keep the channel whole, its back bonds free of anions, the anions apart and the film unpolarised. Then r²SCAN relaxed it for up to about eight steps at one k-point, with the channel's inner planes held, and lined up the two sides by the potentials at their atoms. The insulator's edges are medians over 6 cells of the glass alone, which PET-MAD quenched and r²SCAN relaxed. They are from PBE0 with 1/ε∞ of exact exchange, in one snapshot of PET-MAD's zero-point and 300 K vibrations. The channel's edges are HSE06's at r²SCAN's lattice, with the valence edge raised as spin–orbit coupling raises r²SCAN's. The code is our DFT code, but for the channel's lattice and spin–orbit shift and the glass's ε∞, which are VASP's.", "check_against_measurements": {"summary": "This method failed its check, against internal photoemission from one group on 12 channels and photoemission from seven groups on silicon. Between channels, a change in the insulator's conduction edge over the channel's valence edge was 0.68 eV off (root mean square), where 0.5 was allowed and predicting no change gives 0.70. A change of insulator was 0.69 eV off for electrons, against 0.64, and 0.87 for holes, against 0.92. Without silica, both were about twice as far off as predicting no change. Against internal photoemission, the conduction edges of insulators other than silica lay 0.5 eV too low on silicon, on average, and 0.5 eV too high on germanium. Barriers for holes were 0.7 eV too high on average, and Al₂O₃'s and HfO₂'s on silicon 0.9 to 2.3 eV too high. Nine of the alloy channels weren't compared, SiGe among them. The channel's gap, which the barrier for electrons subtracts, is unchecked, as are the density, the permittivity and the bonds.", "properties": {}}, "known_limit": "Where our DFT code holds a lanthanide's 4f shell in the core, it uses pslibrary's PAW files with an added f projector. That projector was set by agreement with VASP, so a repeat in VASP isn't wholly independent.", "caveats": ["The potential feels no long-range field, and it sets where the ions near the interface end up, and so the interface's dipole. Melting eight pairs again in r²SCAN moved their mean barriers by up to 0.7 eV, and the standard errors leave that out.", "A stack has a gap if r²SCAN gives it over 0.3 eV at its one k-point. The others are averaged in, and the mean is unsound if they are the majority.", "The learned potential treated Pr as La. DFT has Pr with its 4f shell in the core, so the edges leave out any 4f levels.", "By our own rule, a cell is partly crystallised if its cations' strongest Bragg peak is over half a perfect crystal's. Glassy ones have 0.15 to 0.4 of it, and some lie between.", "The hybrid's gaps of these glasses can miss those of real films by about 2 eV either way. Silica's is 9.9 eV against a measured 8.9 (Afanas'ev and Stesmans, 2000)."], "this_stack": {"electron_barrier_ev": 2.898, "hole_barrier_ev": 2.056, "r2scan_gap_at_one_k_point_ev": 1.481}, "mean_of_all_stacks": {"electron_barrier_ev": 2.903, "hole_barrier_ev": 2.051, "percent_with_a_gap": 90.0}, "partly_crystallised": false, "strongest_bragg_peak_of_the_cations": 0.307, "mean_atom_of_the_channel_faces": {"bonds_to_insulator_anions": 2.0, "bonds_to_insulator_cations": 0.0, "bonds_along_the_face": 0.0, "share_with_under_four_bonds": 0.062}, "largest_force_left_ev_angstrom": 0.269, "quench_ps": 13.8, "structure_from_learned_potential": {"lattice_angstrom": [[11.782, 0.0, 0.0], [0.0, 11.782, 0.0], [0.0, 0.0, 33.787]], "sites_fractional": [["Ga", 0.0238, 0.9848, 0.4352], ["In", 0.2126, 0.2119, 0.44], ["Ga", 0.0149, 0.5134, 0.4354], ["In", 0.237, 0.7305, 0.4392], ["Ga", 0.4888, 0.9618, 0.4235], ["In", 0.79, 0.3019, 0.4386], ["Ga", 0.518, 0.5448, 0.4455], ["In", 0.7486, 0.7461, 0.4411], ["As", 0.119, 0.3692, 0.3943], ["As", 0.3853, 0.1243, 0.3968], ["As", 0.1287, 0.8678, 0.3895], ["As", 0.3914, 0.6321, 0.395], ["As", 0.6125, 0.3863, 0.3997], ["As", 0.8922, 0.1305, 0.3977], ["As", 0.6323, 0.8654, 0.3883], ["As", 0.8906, 0.6352, 0.3939], ["Ga", 0.9992, 0.2495, 0.3493], ["In", 0.2555, 0.0037, 0.3477], ["Ga", 0.0008, 0.7528, 0.3478], ["In", 0.2548, 0.5004, 0.3506], ["Ga", 0.5059, 0.2568, 0.3511], ["In", 0.7603, 0.0127, 0.3492], ["Ga", 0.5006, 0.7497, 0.3471], ["In", 0.75, 0.5031, 0.3512], ["As", 0.1151, 0.125, 0.3051], ["As", 0.385, 0.375, 0.3051], ["As", 0.1151, 0.625, 0.3051], ["As", 0.385, 0.875, 0.3051], ["As", 0.6151, 0.125, 0.3051], ["As", 0.885, 0.375, 0.3051], ["As", 0.6151, 0.625, 0.3051], ["As", 0.885, 0.875, 0.3051], ["Ga", 0.0, 0.0, 0.2615], ["In", 0.25, 0.25, 0.2615], ["Ga", 0.0, 0.5, 0.2615], ["In", 0.25, 0.75, 0.2615], ["Ga", 0.5, 0.0, 0.2615], ["In", 0.75, 0.25, 0.2615], ["Ga", 0.5, 0.5, 0.2615], ["In", 0.75, 0.75, 0.2615], ["As", 0.1151, 0.375, 0.2179], ["As", 0.385, 0.125, 0.2179], ["As", 0.1151, 0.875, 0.2179], ["As", 0.385, 0.625, 0.2179], ["As", 0.6151, 0.375, 0.2179], ["As", 0.885, 0.125, 0.2179], ["As", 0.6151, 0.875, 0.2179], ["As", 0.885, 0.625, 0.2179], ["Ga", 0.0, 0.25, 0.1744], ["In", 0.25, 0.0, 0.1744], ["Ga", 0.0, 0.75, 0.1744], ["In", 0.25, 0.5, 0.1744], ["Ga", 0.5, 0.25, 0.1744], ["In", 0.75, 0.0, 0.1744], ["Ga", 0.5, 0.75, 0.1744], ["In", 0.75, 0.5, 0.1744], ["As", 0.1151, 0.125, 0.1308], ["As", 0.385, 0.375, 0.1308], ["As", 0.1151, 0.625, 0.1308], ["As", 0.385, 0.875, 0.1308], ["As", 0.6151, 0.125, 0.1308], ["As", 0.885, 0.375, 0.1308], ["As", 0.6151, 0.625, 0.1308], ["As", 0.885, 0.875, 0.1308], ["Ga", 0.0028, 0.9983, 0.0865], ["In", 0.2465, 0.2516, 0.0881], ["Ga", 0.0028, 0.4971, 0.0877], ["In", 0.2532, 0.7475, 0.0857], ["Ga", 0.5049, 0.9943, 0.0874], ["In", 0.7564, 0.2432, 0.0859], ["Ga", 0.504, 0.4965, 0.0884], ["In", 0.7473, 0.7534, 0.0879], ["As", 0.1133, 0.3703, 0.0411], ["As", 0.3795, 0.1178, 0.047], ["As", 0.1245, 0.8799, 0.04], ["As", 0.387, 0.6109, 0.0433], ["As", 0.6197, 0.3741, 0.0433], ["As", 0.8827, 0.1082, 0.0403], ["As", 0.622, 0.8772, 0.0403], ["As", 0.884, 0.6233, 0.0469], ["Ga", 0.0079, 0.2267, 0.9986], ["In", 0.2405, 0.0297, 0.9951], ["Ga", 0.0003, 0.7456, 0.0046], ["In", 0.2845, 0.4533, 0.0005], ["Ga", 0.4908, 0.2453, 0.0066], ["In", 0.7848, 0.9563, 0.9886], ["Ga", 0.5155, 0.7293, 0.0029], ["In", 0.7347, 0.5217, 0.0017], ["O", 0.1855, 0.3366, 0.8074], ["Pr", 0.2802, 0.9525, 0.8611], ["Be", 0.1098, 0.211, 0.5651], ["O", 0.7367, 0.2822, 0.7706], ["Pr", 0.2504, 0.7373, 0.7714], ["Be", 0.6183, 0.1979, 0.7828], ["Be", 0.752, 0.9668, 0.6965], ["O", 0.4211, 0.8095, 0.6991], ["O", 0.2492, 0.246, 0.6838], ["O", 0.8844, 0.057, 0.4918], ["Be", 0.823, 0.3759, 0.7883], ["O", 0.4768, 0.3076, 0.64], ["O", 0.2442, 0.5065, 0.9433], ["O", 0.5908, 0.438, 0.7213], ["Pr", 0.7784, 0.7179, 0.9254], ["Pr", 0.2501, 0.2311, 0.9162], ["O", 0.0969, 0.8827, 0.5696], ["O", 0.3735, 0.7621, 0.5751], ["O", 0.758, 0.4926, 0.806], ["O", 0.1566, 0.8368, 0.9011], ["Be", 0.3667, 0.885, 0.6657], ["O", 0.6167, 0.1356, 0.7403], ["Be", 0.0076, 0.1007, 0.5008], ["O", 0.8816, 0.1004, 0.788], ["Pr", 0.7879, 0.4672, 0.8735], ["Pr", 0.2865, 0.2906, 0.616], ["Pr", 0.748, 0.7522, 0.7481], ["Be", 0.7981, 0.1787, 0.6587], ["O", 0.8032, 0.048, 0.6655], ["O", 0.0983, 0.0951, 0.4664], ["O", 0.9812, 0.8729, 0.4713], ["O", 0.3955, 0.3311, 0.9742], ["O", 0.8514, 0.3778, 0.5658], ["O", 0.6427, 0.6076, 0.8811], ["Pr", 0.567, 0.7741, 0.6405], ["O", 0.0817, 0.6567, 0.971], ["Pr", 0.7845, 0.7825, 0.5637], ["O", 0.6435, 0.6212, 0.467], ["O", 0.4587, 0.5945, 0.6402], ["O", 0.6026, 0.853, 0.5752], ["O", 0.629, 0.1063, 0.9032], ["O", 0.5801, 0.6716, 0.7703], ["Be", 0.1306, 0.9587, 0.7794], ["O", 0.814, 0.5228, 0.9472], ["Be", 0.9922, 0.1083, 0.7602], ["O", 0.0137, 0.1536, 0.5421], ["Pr", 0.502, 0.7229, 0.8388], ["O", 0.5156, 0.9019, 0.876], ["Pr", 0.1595, 0.4342, 0.702], ["O", 0.2131, 0.6326, 0.7102], ["O", 0.6371, 0.6091, 0.5568], ["Pr", 0.0814, 0.7375, 0.523], ["O", 0.4568, 0.9012, 0.4705], ["O", 0.1248, 0.5986, 0.4644], ["Pr", 0.0248, 0.4832, 0.9402], ["O", 0.0124, 0.9554, 0.6668], ["O", 0.3829, 0.6368, 0.8891], ["Pr", 0.0547, 0.7647, 0.685], ["Pr", 0.18, 0.0553, 0.6956], ["Pr", 0.0118, 0.9711, 0.9211], ["O", 0.1449, 0.3367, 0.5654], ["O", 0.1137, 0.0934, 0.7812], ["O", 0.8926, 0.6728, 0.7903], ["O", 0.9407, 0.5947, 0.8868], ["O", 0.9963, 0.1183, 0.716], ["O", 0.3533, 0.0262, 0.5244], ["Pr", 0.5124, 0.9737, 0.9438], ["Pr", 0.7999, 0.1829, 0.5395], ["O", 0.2603, 0.8218, 0.4927], ["O", 0.3962, 0.5726, 0.8062], ["Be", 0.9258, 0.0214, 0.6953], ["O", 0.808, 0.9859, 0.5748], ["O", 0.3161, 0.0393, 0.938], ["Be", 0.7798, 0.6979, 0.6673], ["O", 0.2172, 0.4622, 0.6374], ["Pr", 0.8047, 0.4561, 0.6932], ["Pr", 0.4598, 0.1992, 0.5161], ["Pr", 0.5274, 0.2265, 0.8641], ["O", 0.6761, 0.1446, 0.8223], ["Pr", 0.3082, 0.2062, 0.7858], ["Be", 0.8109, 0.9937, 0.771], ["Pr", 0.2581, 0.4923, 0.8477], ["O", 0.4092, 0.3522, 0.5576], ["O", 0.3908, 0.855, 0.8009], ["O", 0.3947, 0.37, 0.8833], ["Be", 0.3456, 0.9259, 0.4943], ["O", 0.1577, 0.6375, 0.8202], ["O", 0.7694, 0.8414, 0.4925], ["Pr", 0.2626, 0.6517, 0.6188], ["Pr", 0.6364, 0.0301, 0.6073], ["Be", 0.7178, 0.217, 0.7306], ["Pr", 0.5041, 0.9458, 0.7445], ["Pr", 0.985, 0.013, 0.6016], ["Pr", 0.7809, 0.5005, 0.5167], ["O", 0.9276, 0.313, 0.9634], ["Pr", 0.2866, 0.944, 0.5838], ["O", 0.7652, 0.2562, 0.6922], ["O", 0.9066, 0.8313, 0.9719], ["O", 0.1205, 0.1463, 0.9716], ["O", 0.1111, 0.3534, 0.8901], ["O", 0.5859, 0.1493, 0.9801], ["Pr", 0.0454, 0.2329, 0.8385], ["O", 0.6421, 0.3581, 0.9029], ["O", 0.0709, 0.6676, 0.6284], ["Pr", 0.5028, 0.7273, 0.5257], ["O", 0.5041, 0.2683, 0.7933], ["O", 0.3605, 0.4217, 0.7281], ["O", 0.9024, 0.434, 0.4625], ["O", 0.8478, 0.9494, 0.7288], ["O", 0.8592, 0.301, 0.8296], ["Pr", 0.0237, 0.4908, 0.5986], ["O", 0.3015, 0.2789, 0.486], ["O", 0.7126, 0.3052, 0.4946], ["O", 0.7228, 0.917, 0.7925], ["Be", 0.7994, 0.3418, 0.6059], ["O", 0.806, 0.212, 0.6147], ["O", 0.7699, 0.7693, 0.6304], ["Pr", 0.4975, 0.5013, 0.9209], ["O", 0.4181, 0.8007, 0.9683], ["O", 0.9069, 0.4453, 0.7597], ["O", 0.6023, 0.1489, 0.5586], ["O", 0.6109, 0.6311, 0.9747], ["Pr", 0.565, 0.4678, 0.7854], ["O", 0.1799, 0.5885, 0.5577], ["O", 0.6464, 0.8964, 0.6982], ["O", 0.877, 0.678, 0.6966], ["O", 0.1174, 0.0952, 0.8818], ["Pr", 0.2662, 0.4507, 0.5175], ["O", 0.1435, 0.8857, 0.8164], ["Pr", 0.0062, 0.7415, 0.8425], ["Be", 0.7938, 0.1979, 0.806], ["O", 0.1655, 0.1279, 0.5981], ["Pr", 0.2579, 0.711, 0.9401], ["O", 0.3658, 0.0817, 0.7344], ["O", 0.2416, 0.8813, 0.6531], ["O", 0.9838, 0.4359, 0.6632], ["O", 0.8498, 0.0657, 0.942], ["Pr", 0.7087, 0.9711, 0.8621], ["Pr", 0.4645, 0.2717, 0.7039], ["Be", 0.8689, 0.5481, 0.7844], ["O", 0.3413, 0.1416, 0.8511], ["O", 0.148, 0.8948, 0.7401], ["O", 0.7289, 0.4282, 0.6288], ["O", 0.878, 0.8626, 0.8816], ["Be", 0.8692, 0.927, 0.4868], ["O", 0.9157, 0.6294, 0.5426], ["O", 0.6669, 0.6505, 0.6859], ["Pr", 0.458, 0.5909, 0.709], ["Pr", 0.5536, 0.4541, 0.6025], ["Pr", 0.7396, 0.2239, 0.9472], ["O", 0.4483, 0.9528, 0.6372], ["O", 0.6848, 0.8805, 0.9423], ["O", 0.4269, 0.5528, 0.4904]]}, "structure_after_r2scan": {"lattice_angstrom": [[11.782, 0.0, 0.0], [0.0, 11.782, 0.0], [0.0, 0.0, 33.787]], "sites_fractional": [["Ga", 0.0175, 0.9849, 0.4354], ["In", 0.2091, 0.2118, 0.4406], ["Ga", 0.0066, 0.5114, 0.4366], ["In", 0.237, 0.7231, 0.4405], ["Ga", 0.4859, 0.962, 0.4235], ["In", 0.7814, 0.3002, 0.4401], ["Ga", 0.51, 0.5486, 0.4451], ["In", 0.743, 0.745, 0.4424], ["As", 0.1133, 0.3681, 0.3947], ["As", 0.3826, 0.125, 0.3967], ["As", 0.1266, 0.8645, 0.3912], ["As", 0.3879, 0.6326, 0.3932], ["As", 0.6085, 0.386, 0.399], ["As", 0.8881, 0.1317, 0.3977], ["As", 0.6296, 0.864, 0.3884], ["As", 0.8877, 0.6371, 0.3947], ["Ga", 0.997, 0.2485, 0.3496], ["In", 0.2526, 0.0002, 0.3487], ["Ga", 0.0004, 0.7526, 0.3484], ["In", 0.251, 0.4969, 0.3511], ["Ga", 0.5053, 0.2557, 0.3512], ["In", 0.7584, 0.0113, 0.3497], ["Ga", 0.4995, 0.7498, 0.3468], ["In", 0.7497, 0.5028, 0.352], ["As", 0.1151, 0.125, 0.3051], ["As", 0.385, 0.375, 0.3051], ["As", 0.1151, 0.625, 0.3051], ["As", 0.385, 0.875, 0.3051], ["As", 0.6151, 0.125, 0.3051], ["As", 0.885, 0.375, 0.3051], ["As", 0.6151, 0.625, 0.3051], ["As", 0.885, 0.875, 0.3051], ["Ga", 0.0, 0.0, 0.2615], ["In", 0.25, 0.25, 0.2615], ["Ga", 0.0, 0.5, 0.2615], ["In", 0.25, 0.75, 0.2615], ["Ga", 0.5, 0.0, 0.2615], ["In", 0.75, 0.25, 0.2615], ["Ga", 0.5, 0.5, 0.2615], ["In", 0.75, 0.75, 0.2615], ["As", 0.1151, 0.375, 0.2179], ["As", 0.385, 0.125, 0.2179], ["As", 0.1151, 0.875, 0.2179], ["As", 0.385, 0.625, 0.2179], ["As", 0.6151, 0.375, 0.2179], ["As", 0.885, 0.125, 0.2179], ["As", 0.6151, 0.875, 0.2179], ["As", 0.885, 0.625, 0.2179], ["Ga", 0.0, 0.25, 0.1744], ["In", 0.25, 0.0, 0.1744], ["Ga", 0.0, 0.75, 0.1744], ["In", 0.25, 0.5, 0.1744], ["Ga", 0.5, 0.25, 0.1744], ["In", 0.75, 0.0, 0.1744], ["Ga", 0.5, 0.75, 0.1744], ["In", 0.75, 0.5, 0.1744], ["As", 0.1151, 0.125, 0.1308], ["As", 0.385, 0.375, 0.1308], ["As", 0.1151, 0.625, 0.1308], ["As", 0.385, 0.875, 0.1308], ["As", 0.6151, 0.125, 0.1308], ["As", 0.885, 0.375, 0.1308], ["As", 0.6151, 0.625, 0.1308], ["As", 0.885, 0.875, 0.1308], ["Ga", 0.0002, 0.9998, 0.0853], ["In", 0.2443, 0.2527, 0.0873], ["Ga", 0.999, 0.4997, 0.0861], ["In", 0.2509, 0.75, 0.0848], ["Ga", 0.5017, 0.9969, 0.0859], ["In", 0.7554, 0.2446, 0.0852], ["Ga", 0.5013, 0.4996, 0.0876], ["In", 0.7456, 0.7549, 0.0865], ["As", 0.1039, 0.3669, 0.0409], ["As", 0.3741, 0.1195, 0.0446], ["As", 0.1188, 0.8797, 0.0384], ["As", 0.3843, 0.6145, 0.0428], ["As", 0.6189, 0.3778, 0.0432], ["As", 0.8764, 0.107, 0.0397], ["As", 0.618, 0.8797, 0.0392], ["As", 0.8767, 0.6229, 0.0438], ["Ga", 0.9922, 0.2276, 0.9958], ["In", 0.2288, 0.0327, 0.9925], ["Ga", 0.9888, 0.7503, 0.0012], ["In", 0.2713, 0.4587, 0.0019], ["Ga", 0.4878, 0.2526, 0.0063], ["In", 0.7709, 0.9655, 0.9848], ["Ga", 0.508, 0.736, 0.0003], ["In", 0.7229, 0.5259, 0.997], ["O", 0.1639, 0.3421, 0.8037], ["Pr", 0.2753, 0.9396, 0.8578], ["Be", 0.0997, 0.2172, 0.5619], ["O", 0.7064, 0.2887, 0.7681], ["Pr", 0.2216, 0.7622, 0.763], ["Be", 0.5873, 0.1944, 0.7798], ["Be", 0.7262, 0.9618, 0.6977], ["O", 0.3878, 0.8165, 0.6982], ["O", 0.2187, 0.2596, 0.6828], ["O", 0.8722, 0.0616, 0.4898], ["Be", 0.8005, 0.3805, 0.7847], ["O", 0.4466, 0.3084, 0.6393], ["O", 0.2421, 0.5135, 0.9446], ["O", 0.5631, 0.4332, 0.715], ["Pr", 0.7664, 0.7265, 0.9229], ["Pr", 0.2157, 0.2203, 0.9103], ["O", 0.1065, 0.8808, 0.5675], ["O", 0.3656, 0.7688, 0.5781], ["O", 0.7395, 0.5027, 0.7986], ["O", 0.142, 0.8396, 0.8989], ["Be", 0.3498, 0.9017, 0.6649], ["O", 0.5874, 0.1397, 0.7366], ["Be", 0.9947, 0.1057, 0.4992], ["O", 0.8513, 0.1045, 0.7847], ["Pr", 0.758, 0.4877, 0.8681], ["Pr", 0.2607, 0.3052, 0.6157], ["Pr", 0.7164, 0.7482, 0.7489], ["Be", 0.7764, 0.1792, 0.6581], ["O", 0.7678, 0.0481, 0.6664], ["O", 0.0889, 0.0985, 0.4658], ["O", 0.9716, 0.8758, 0.4716], ["O", 0.3995, 0.3521, 0.9763], ["O", 0.8391, 0.3761, 0.5648], ["O", 0.6497, 0.6513, 0.8717], ["Pr", 0.5309, 0.7693, 0.6314], ["O", 0.0647, 0.6579, 0.9671], ["Pr", 0.7683, 0.7793, 0.5636], ["O", 0.6382, 0.6173, 0.4663], ["O", 0.4246, 0.5963, 0.6366], ["O", 0.5866, 0.8578, 0.5694], ["O", 0.6066, 0.1121, 0.8993], ["O", 0.543, 0.6631, 0.7677], ["Be", 0.0975, 0.9693, 0.7774], ["O", 0.7958, 0.5227, 0.9411], ["Be", 0.9599, 0.1162, 0.7563], ["O", 0.002, 0.1564, 0.5406], ["Pr", 0.4804, 0.7107, 0.8377], ["O", 0.4868, 0.9046, 0.8739], ["Pr", 0.1296, 0.4486, 0.6999], ["O", 0.1643, 0.6515, 0.7055], ["O", 0.6196, 0.6122, 0.5563], ["Pr", 0.0714, 0.7385, 0.522], ["O", 0.4469, 0.8907, 0.4678], ["O", 0.1199, 0.5945, 0.4651], ["Pr", 0.0039, 0.487, 0.9354], ["O", 0.9833, 0.962, 0.6627], ["O", 0.358, 0.6445, 0.8901], ["Pr", 0.0065, 0.7697, 0.6836], ["Pr", 0.1509, 0.0646, 0.6932], ["Pr", 0.9905, 0.9721, 0.9151], ["O", 0.1288, 0.3448, 0.5617], ["O", 0.0814, 0.1038, 0.7781], ["O", 0.8834, 0.6755, 0.7854], ["O", 0.9261, 0.5965, 0.8817], ["O", 0.9635, 0.1246, 0.7121], ["O", 0.3521, 0.029, 0.5204], ["Pr", 0.4957, 0.9817, 0.9412], ["Pr", 0.7894, 0.1825, 0.5404], ["O", 0.2553, 0.8184, 0.4929], ["O", 0.4156, 0.526, 0.8225], ["Be", 0.8977, 0.0241, 0.6922], ["O", 0.81, 0.9785, 0.5725], ["O", 0.299, 0.0389, 0.9346], ["Be", 0.7389, 0.7032, 0.6663], ["O", 0.1867, 0.4777, 0.6351], ["Pr", 0.7789, 0.4593, 0.6895], ["Pr", 0.4551, 0.2063, 0.5178], ["Pr", 0.5005, 0.2303, 0.8607], ["O", 0.6479, 0.1437, 0.8186], ["Pr", 0.2787, 0.198, 0.7861], ["Be", 0.7873, 0.992, 0.7693], ["Pr", 0.2348, 0.489, 0.8441], ["O", 0.3979, 0.3611, 0.5574], ["O", 0.373, 0.8548, 0.7974], ["O", 0.3546, 0.3519, 0.8856], ["Be", 0.3385, 0.9253, 0.4923], ["O", 0.1571, 0.6484, 0.8147], ["O", 0.7602, 0.8433, 0.4926], ["Pr", 0.2303, 0.6691, 0.6194], ["Pr", 0.637, 0.0217, 0.6072], ["Be", 0.6871, 0.2247, 0.7273], ["Pr", 0.479, 0.95, 0.7428], ["Pr", 0.9908, 0.0093, 0.5967], ["Pr", 0.7634, 0.5, 0.5175], ["O", 0.9118, 0.3196, 0.9626], ["Pr", 0.2882, 0.9558, 0.5823], ["O", 0.7439, 0.2611, 0.6903], ["O", 0.897, 0.8406, 0.9691], ["O", 0.1064, 0.1473, 0.9693], ["O", 0.0873, 0.3663, 0.8859], ["O", 0.5779, 0.1561, 0.9773], ["Pr", 0.0163, 0.247, 0.8336], ["O", 0.6127, 0.3705, 0.8963], ["O", 0.0329, 0.6855, 0.6244], ["Pr", 0.4852, 0.7343, 0.5246], ["O", 0.4732, 0.2631, 0.7901], ["O", 0.3308, 0.4418, 0.7271], ["O", 0.8899, 0.4347, 0.4626], ["O", 0.828, 0.9461, 0.7275], ["O", 0.8289, 0.3075, 0.8267], ["Pr", 0.0046, 0.4989, 0.5958], ["O", 0.2963, 0.2873, 0.4844], ["O", 0.6956, 0.302, 0.4944], ["O", 0.6966, 0.9161, 0.7904], ["Be", 0.7847, 0.34, 0.6049], ["O", 0.7915, 0.2093, 0.6139], ["O", 0.733, 0.7793, 0.6303], ["Pr", 0.4482, 0.4858, 0.921], ["O", 0.4051, 0.8114, 0.9687], ["O", 0.8923, 0.4422, 0.7565], ["O", 0.597, 0.1472, 0.5594], ["O", 0.6042, 0.6408, 0.9715], ["Pr", 0.5512, 0.4551, 0.781], ["O", 0.1668, 0.5967, 0.5575], ["O", 0.6252, 0.8861, 0.7028], ["O", 0.8358, 0.6794, 0.696], ["O", 0.0808, 0.1094, 0.8771], ["Pr", 0.2566, 0.456, 0.5176], ["O", 0.1237, 0.894, 0.8128], ["Pr", 0.9937, 0.7408, 0.8383], ["Be", 0.764, 0.2011, 0.8032], ["O", 0.1617, 0.1362, 0.5939], ["Pr", 0.2442, 0.7193, 0.9401], ["O", 0.334, 0.0854, 0.7314], ["O", 0.2269, 0.9159, 0.6508], ["O", 0.957, 0.4446, 0.6603], ["O", 0.8347, 0.0766, 0.9401], ["Pr", 0.6794, 0.9675, 0.8595], ["Pr", 0.4253, 0.2789, 0.7036], ["Be", 0.8573, 0.5504, 0.7791], ["O", 0.3189, 0.1319, 0.8489], ["O", 0.1088, 0.9064, 0.7372], ["O", 0.7103, 0.4275, 0.6256], ["O", 0.8619, 0.8676, 0.8765], ["Be", 0.8584, 0.9305, 0.4869], ["O", 0.8995, 0.6314, 0.5407], ["O", 0.6298, 0.6449, 0.6812], ["Pr", 0.4426, 0.5965, 0.7059], ["Pr", 0.5302, 0.4562, 0.6041], ["Pr", 0.7207, 0.233, 0.9403], ["O", 0.4431, 0.9538, 0.6358], ["O", 0.6703, 0.891, 0.9379], ["O", 0.4116, 0.563, 0.4875]]}, "definitions": "The barrier for holes is the channel's valence edge less the insulator's, and that for electrons is the insulator's conduction edge less the channel's. By our own rule, the glass's valence edge passes over one filled level for every 20 anions, which in oxides usually puts it 0.2 to 0.7 eV under the highest, and with nitrogen can put it further. Its conduction edge passes over up to as many empty levels that are spread over fewer than ten atoms.", "run_times": ["r²SCAN and HSE06 on the channel's crystal in our DFT code (8 atoms): 279 s on 16 vCPUs (AMD EPYC).", "melt, quench and vibrations of the glass with PET-MAD, 6 runs (101 atoms): 842 to 1,648 s each on 4 vCPUs (AMD EPYC, Intel Xeon).", "r²SCAN relaxation of the glass in our DFT code, 6 runs (101 atoms): 229 to 1,074 s each on 16 vCPUs (AMD EPYC, Intel Xeon).", "levels of the glass in our DFT code, once with HSE06 and twice with dielectric-dependent PBE0, 6 runs (101 atoms): 242 to 368 s each on 16 vCPUs (Intel Xeon).", "melt and quench of the insulator on the channel with PET-MAD, 10 runs (241 atoms): 451 to 1,499 s each on 16 vCPUs (AMD EPYC, Intel Xeon).", "r²SCAN relaxation of the stack in our DFT code, 10 runs (241 atoms): 397 to 1,358 s each on 16 vCPUs (AMD EPYC, Intel Xeon)."]}